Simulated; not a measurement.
{"formula": "MgTiPd2Bi2", "space_group": "I-42d", "property": "band gap under pressure", "method": {"name": "r²SCAN, from cells of slightly less and more volume with the shape and atoms relaxed, at 0 K", "program": "dft", "known_error": "In our tests of r²SCAN on nine mostly stiff crystals without moments, the gap's dE/d ln V was on average 1.0 eV from the measured one and its dE/dP 7 meV per GPa, though a soft crystal's error per GPa can be many times that."}, "notes": ["The remaining notes are on the crystal's structure and ground state.", "The ground state's two gaps alone don't show whether spin–orbit coupling has inverted the bands.", "Without spin–orbit coupling, the gap in r²SCAN of a compound of Pb, Bi or Po can be far wider than the real one, as it is in PbTe and Bi₂Te₃."], "caution": "Some of these results are doubtful; see the notes after them.", "values": {"gap_slope_with_pressure_meV_per_GPa": 51.0, "gap_slope_with_log_volume_eV": -4.86, "least_direct_gap_slope_with_log_volume_eV": -4.86, "hydrostatic_bulk_modulus_GPa": 95.4}, "structure": {"cell": {"a": 6.358, "c": 12.828}, "sites": [["Mg", "4a", 0, 0, 0], ["Ti", "4b", 0, 0, 0.5], ["Pd", "8d", 0.2705, 0.25, 0.125], ["Bi", "8c", 0, 0, 0.2444]], "relaxed_in": "r²SCAN", "starting_structure": "a calculated one from the Open Quantum Materials Database"}, "ground_state": {"method": "r²SCAN", "program": "dft", "energy_above_hull_meV_per_atom": 0, "band_gap_eV": 0.14, "band_gap_with_spin_orbit_eV": 0.18, "magnetic_order": "none"}, "notes_on_the_results": {"notes": ["With 1% less and more volume (steps of 0.01 in ln V), and the shape and atoms relaxed, the pressure changes by +0.98 and −0.93 GPa, which is a bulk modulus of 95.4 GPa. Each 1% of volume changes a by 0.33% and c by 0.33%.", "The r²SCAN gap changes by +49 meV when squeezed and by −48 meV when stretched, so dE/d ln V is −4.86 eV and dE/dP is 51.0 meV per GPa.", "The gap stays direct, so the least direct gap has nearly the same slope.", "Spin–orbit coupling may invert the bands, and these values, which leave it out, could then be far off."]}, "run_times": {"this_property": ["r²SCAN relaxation in a fixed cell, 5 runs (12 atoms, 147 k-points): from 5 s (1 step) to 24 s (3 steps) on 16 vCPUs, summing to 56 s.", "r²SCAN single point with band energies, 3 runs (12 atoms): from 8 s (5×5×5 k-mesh, bands at 61 k-points) to 11 s (147 k-points, bands at 99 k-points) on 16 vCPUs (AMD EPYC), summing to 27 s.", "Together these used 22 vCPU-minutes."]}}